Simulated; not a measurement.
{"formula": "LiTeF5", "space_group": "Cc", "property": "spin–orbit splittings at the band edges", "method": {"name": "r²SCAN with spin–orbit coupling", "program": "dft", "known_error": "In our tests on 11 semiconductors with no atom heavier than tellurium, r²SCAN's split-off energies were typically 5% under the measured ones (in Carrier and Wei, arXiv:cond-mat/0403409), while its gaps are usually too narrow, and its spin splittings have had only one test against measurement (Sakano et al., arXiv:1205.3005)."}, "notes": ["The bands, and so the gap, were made self-consistent with spin–orbit coupling, with no atom moved.", "Coordinates of k are in the reciprocal axes of the conventional cell.", "The remaining notes are on the crystal's structure and ground state.", "The gap of a halide in r²SCAN is typically 25 to 35% too narrow, by our tests."], "caution": "The crystal's structure or ground state is in some doubt; see the notes after the results.", "values": {"r²SCAN_gap_without_the_coupling_eV": 6.11, "r²SCAN_gap_with_the_coupling_eV": 6.01, "valence_top_at": "Γ", "conduction_bottom_at": "near k = (0.5, 0.46, −0.46)", "valence_spin_splitting_meV": 0, "valence_spin_splitting_coefficient_α_eV_Å": "under 0.05", "conduction_spin_splitting_meV": 26, "conduction_spin_splitting_coefficient_α_eV_Å": 0.24}, "structure": {"cell": {"a": 9.18, "b": 6.976, "c": 7.126, "beta": 113.81}, "sites": [["Li", "4a", 0, 0.1654, 0], ["Te", "4a", 0.2147, 0.2813, 0.7056], ["F", "4a", 0.0878, 0.3315, 0.8704], ["F", "4a", 0.1434, 0.0085, 0.6843], ["F", "4a", 0.3256, 0.4724, 0.3187], ["F", "4a", 0.3553, 0.1936, 0.9632], ["F", "4a", 0.4024, 0.2084, 0.6471]], "relaxed_in": "r²SCAN", "starting_structure": "a calculated one from the Alexandria database"}, "ground_state": {"method": "r²SCAN", "program": "dft", "energy_above_hull_meV_per_atom": 7, "magnetic_order": "none"}, "notes_on_the_results": {"notes": ["Without the coupling, neither edge is a threefold level that lies clear of the other bands, so no split-off energy is given.", "Spins at the valence edge: the band's two branches lie within 1 meV of each other. Near Γ they have no splitting that is linear in k, or one with a coefficient under 0.05 eV Å. The fit gives about 0.029, which is too small to be resolved here.", "Spins at the conduction edge: the band's two branches lie 26 meV apart. The edge lies 0.055 Å⁻¹ from the zone-boundary point k = (0.5, 0.5, −0.5), where time reversal makes them meet, and 5.2 meV lower than the band there. Near that point they part by 2αk, with a linear coefficient α of 0.24 eV Å along [0 1 −1], 0.10 roughly along [3 0 1], and next to nothing at right angles to both. The spins mix Rashba's pattern with a radial one. Their component along any one axis makes up at most 84% of their squared length, with each direction of k weighted by its splitting squared. The points that are equivalent to it, or nearly, have other axes, and over them all the share is 47%. Rashba's pattern makes up 38% of the spins' squared length, with the same weights.", "The remaining notes are on the crystal's structure and ground state.", "The crystal lies 7 meV per atom above another structure of this formula, one built by analogy with a form of NaTeF₅, in space group Pnma."]}, "run_times": {"this_property": ["r²SCAN+SOC single point with band energies (14 atoms, 48 k-points, with a search for the band edges over many further k-points): 28 s on 16 vCPUs (Intel Xeon)."]}}